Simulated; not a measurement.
{"formula": "TlPbI3", "space_group": "Cmcm", "property": "an insulator's quasiparticle gap, as photoemission measures it", "method": {"name": "G₀W₀, starting from the crystal as relaxed in r²SCAN+rVV10", "program": "dft", "settings": {"start": "r²SCAN"}, "as_run": ["G₀W₀ from r²SCAN, by the DFT code, on the structure that r²SCAN+rVV10 relaxed in the DFT code, with the screening's full dependence on frequency and without spin–orbit coupling or phonons."], "by_quantity": ["band gap, least direct gap: G₀W₀ from r²SCAN"], "in_general": "One step of many-body perturbation theory corrects a starting functional's band edges for screened exchange and correlation. Excitons, phonons and spin–orbit coupling, which usually lower absorption edges, are left out. Started from r²SCAN it averaged 0.1 eV above 24 simple solids' measured gaps, and started from HSE06 0.3, scattering by 0.2. From r²SCAN, shallow filled d levels left gaps too narrow, by 1.4 eV in CuCl and 0.5 in ZnO, probably partly because our basis is incomplete. The DFT code calculates the quasiparticle levels. Our own scripts extrapolate them in plane waves and k-points, interpolate the corrections onto the crystal's denser bands, and for heavy atoms may estimate spin–orbit coupling from its effect in r²SCAN."}, "notes": ["G₀W₀ from r²SCAN, by the DFT code, on the structure that r²SCAN+rVV10 relaxed in the DFT code, with the screening's full dependence on frequency and without spin–orbit coupling or phonons."], "structure": {"cell": {"a": 4.617, "b": 14.915, "c": 11.796}, "sites": [["Tl", "4c", 0, 0.2473, 0.25], ["Pb", "4a", 0, 0, 0], ["I", "4c", 0, 0.919, 0.25], ["I", "8f", 0, 0.356, 0.5583]], "relaxed_in": "r²SCAN+rVV10", "starting_structure": "a measured one from the Crystallography Open Database"}, "values": {"band_gap_by_G₀W₀_from_r²SCAN_in_eV": 3.36, "least_direct_gap_by_G₀W₀_from_r²SCAN_in_eV": 3.36, "excess_of_the_least_direct_gap_over_the_band_gap_by_G₀W₀_from_r²SCAN_in_eV": 0}, "notes_on_the_results": {"notes": ["Band gap by G₀W₀: 3.36 eV, direct, at the zone-boundary point k = (0, 1, 0). Other k-points, in another valley or along a flat band, lie so near an edge in energy that whether the gap is direct is too close to tell. Taken at face value, the valence band is 0.03 eV lower at a point near k = (0.17, 0, 0) than at the zone-boundary point k = (0, 1, 0). Here k is in the reciprocal axes of the conventional cell.", "In r²SCAN without rVV10, G₀W₀'s two edge states lie 2.48 eV apart. With bare exact exchange in place of r²SCAN's exchange and correlation they would lie 8.0 eV apart, so screening takes back 4.6 eV. The quasiparticles' weights Z are 0.77 at the top and 0.80 at the bottom.", "Convergence: 12 k-points, with the screening and the empty bands cut off at 100 eV, give an unconverged 3.21 eV. Extrapolating the mesh, from 6 and 12 points, changes that by +0.02 eV. Extrapolating the basis, by runs with harder PAW files and cutoffs of up to 260 eV on a coarser mesh, and by a remainder that is fitted to higher cutoffs in small cells, changes it by +0.13 eV. The numerical error is about ±0.06 eV, mostly from the basis.", "Spin–orbit coupling narrows r²SCAN's gap by 0.81 eV, and with its effect on each edge G₀W₀ would give about 2.56 eV."], "on_the_method": {"caveats": ["The numerical error is about ±0.06 eV, mostly from the basis."], "uncertainty_of_the_calculation": {"band gap": "0.06 eV"}}}, "run_times": {"this_calculation": ["G₀W₀@r²SCAN quasiparticle energies with their ground state, 3 runs (10 atoms): from 56 s (4 k-points, 1,000 bands, 100 eV screening cutoff) to 92 s (4 k-points, 1,086 bands, 105 eV screening cutoff) on 4 vCPUs (AMD EPYC), summing to 4.0 min.", "G₀W₀@r²SCAN quasiparticle energies with their ground state, 2 runs (10 atoms): 14 s (12 k-points, 1,000 bands, 100 eV screening cutoff) and 51 s (4 k-points, 2,049 bands, 165 eV screening cutoff) on 16 vCPUs (AMD EPYC).", "G₀W₀@r²SCAN quasiparticle energies with their ground state (10 atoms, 4 k-points, 3,960 bands, 260 eV screening cutoff): 91 s on 60 vCPUs (AMD EPYC).", "r²SCAN+rVV10 single point with band energies (10 atoms, 24 k-points, bands at 4 k-points): 19 s on 4 vCPUs (AMD EPYC).", "r²SCAN single point, 2 runs (10 atoms): 16 s (24 k-points) and 33 s (96 k-points) on 4 vCPUs (AMD EPYC).", "r²SCAN single point with band energies, 2 runs (10 atoms, 24 k-points): 17 s (bands at 4 k-points) and 40 s (bands at 49 k-points) on 4 vCPUs (AMD EPYC).", "r²SCAN+SOC single point with band energies (10 atoms, 24 k-points, with a search for the band edges over many further k-points): 29 s on 16 vCPUs (AMD EPYC).", "Together these used 2.3 vCPU-hours."]}}